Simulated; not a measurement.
{"formula": "La2Pd2SnP", "space_group": "P-6m2", "property": "optical response and colour of a metal", "method": {"name": "r²SCAN", "program": "dft", "known_error": "In our tests on 21 metals, its reflectance near 633 nm missed the measured one by 4 percentage points in the median, but by 19 to 28 in copper, TiN and AuAl₂, and in an earlier test by 38 in VN."}, "notes": ["The spectrum is that of independent particles, without local fields or spin–orbit coupling. The free electrons' damping isn't calculated, but taken as 0.1 eV. The transitions between bands are smeared by 0.1 eV, and their lifetimes, which would smooth peaks and dips, are left out.", "A reflectance is a flat surface's at normal incidence, and the colour is that of its mirror reflection in daylight. They and ε are means over polarisations. The film is free-standing and has that mean ε, and the sunlight is AM1.5G. The sphere is far smaller than the wavelength, and a value for a range is a mean over photon energy.", "r²SCAN misplaces the f levels of La, so the transitions from or to them are unreliable.", "The lowest plasmon is taken as the first energy at which ε₁ rises through zero with an ε₂ under 2, or under 5 if that zero is sharp. The strongest peak of energy loss can lie far higher. Over 8 eV ε₁ often grazes zero, so the plasmon can be many eV wide, and another zero could have counted. Its energy hasn't been tested against measurement."], "structure": {"cell": {"a": 4.439, "c": 8.354}, "sites": [["La", "2g", 0, 0, 0.2303], ["Pd", "1c", "1/3", "2/3", 0], ["Pd", "1f", "2/3", "1/3", 0.5], ["Sn", "1d", "1/3", "2/3", 0.5], ["P", "1e", "2/3", "1/3", 0]], "relaxed_in": "r²SCAN", "starting_structure": "a calculated one from the Open Quantum Materials Database"}, "values": {"unscreened_plasma_energy_of_free_electrons_eV": 3.02, "least_unscreened_plasma_energy_over_polarisations_eV": 1.23, "polarisation_of_plasmon_and_onset": "across c", "lowest_plasmon_eV": 13.14, "interband_onset_eV": 0.46, "reflectance_percent": {"450 nm": 39, "550 nm": 42, "633 nm": 42, "650 nm": 42}, "permittivity_at_633_nm": {"ε1": 4.2, "ε2": 13}, "interband_ε2": {"0.5 eV": 2.0, "0.75 eV": 23, "1 eV": 32, "1.25 eV": 22, "1.5 eV": 15, "2 eV": 13, "3 eV": 10, "5 eV": 8.0}, "colour_CIELAB": {"L*": 71, "a*": 0, "b*": 3, "C*": 3}, "sunlight_absorbed_by_an_opaque_piece_percent": 53, "daylight_through_a_10_nm_film_percent": 34, "width_of_hyperbolic_range_eV": 0.19, "absorption_of_a_small_sphere_in_water_um2_per_um3": {"400 to 700 nm": 16, "700 to 1350 nm": 7.4}, "mean_interband_ε2_from_800_to_2500_nm": 22}, "ground_state": {"method": "r²SCAN", "program": "dft", "energy_above_hull_meV_per_atom": 67, "magnetic_order": "none"}, "notes_on_the_results": {"notes": ["The free electrons' plasma energy is 3.02 eV (3.6 across c and 1.2 along c). The plasmon is given for light polarised across c, where the crystal conducts best. That polarisation's ε₁ first rises through zero at 0.55 eV, but with an ε₂ of 13 that is too damped to count as a plasmon. The lowest zero that is sharp, or has little loss, is the plasmon at 13.14 eV.", "Up to 8 eV, the mean ε₂ of the transitions between bands has local peaks of 32 at 1.0 eV and 13 at 3.6 eV. For light polarised across c, the ε₂ of the transitions between bands first reaches 1 at 0.46 eV. A clear window, in which it stays under 1 just above the plasmon, is looked for only where the plasmon lies under 5 eV.", "At 633 nm, by axis, ε is 6.6 + 11i across c and −0.58 + 18i along c. Depending on the polarisation, it reflects 38% across c and 52% along c, a contrast of 15 points by the unrounded values.", "Between 0.5 and 5 eV, a small sphere of it in water absorbs with its most prominent peak at 1.64 eV, where its cross-section for each volume is 13 μm² per μm³ and ε is 0.17 + 9.3i for the polarisation that absorbs most. By 5 eV that cross-section has risen further, to 57. The sphere's plasmon needs ε₁ near −3.5 and a small ε₂.", "From 0.3 eV, the lowest energy that is looked at, to 0.49 eV the crystal is hyperbolic: ε₁ is negative for one polarisation and positive for another, and in both larger in size than ε₂. The loss matters least at 0.35 eV, where ε is −66 + 28i across c and 17 + 3.5i along c. Its upper end is set by the negative ε₁, and just beyond it ε is −11 + 12i across c."]}, "run_times": {"this_property": ["r²SCAN single point with independent-particle optics (6 atoms, 600 k-points, 114 bands, k·p interpolation between the k-points): 1.9 min on 4 vCPUs (Intel Xeon)."]}}